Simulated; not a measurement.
{"formula": "MgPd4Sn2", "space_group": "R-3m", "property": "optical response and colour of a metal", "method": {"name": "r²SCAN", "program": "dft", "known_error": "In our tests on 21 metals, its reflectance near 633 nm missed the measured one by 4 percentage points in the median, but by 19 to 28 in copper, TiN and AuAl₂, and in an earlier test by 38 in VN."}, "notes": ["The spectrum is that of independent particles, without local fields or spin–orbit coupling. The free electrons' damping isn't calculated, but taken as 0.1 eV. The transitions between bands are smeared by 0.1 eV, and their lifetimes, which would smooth peaks and dips, are left out.", "A reflectance is a flat surface's at normal incidence, and the colour is that of its mirror reflection in daylight. They and ε are means over polarisations. The film is free-standing and has that mean ε, and the sunlight is AM1.5G. The sphere is far smaller than the wavelength, and a value for a range is a mean over photon energy.", "The lowest plasmon is taken as the first energy at which ε₁ rises through zero with an ε₂ under 2, or under 5 if that zero is sharp. The strongest peak of energy loss can lie far higher. Over 8 eV ε₁ often grazes zero, so the plasmon can be many eV wide, and another zero could have counted. Its energy hasn't been tested against measurement."], "structure": {"cell": {"a": 4.46, "c": 21.886}, "sites": [["Mg", "3a", 0, 0, 0], ["Pd", "6c", 0, 0, 0.1246], ["Pd", "6c", 0, 0, 0.3755], ["Sn", "6c", 0, 0, 0.2469]], "relaxed_in": "r²SCAN", "starting_structure": "a calculated one from the Alexandria database"}, "values": {"unscreened_plasma_energy_of_free_electrons_eV": 6.55, "least_unscreened_plasma_energy_over_polarisations_eV": 6.0, "polarisation_of_plasmon_and_onset": "across c", "lowest_plasmon_eV": 12.15, "interband_onset_eV": null, "reflectance_percent": {"450 nm": 32, "550 nm": 55, "633 nm": 72, "650 nm": 76}, "permittivity_at_633_nm": {"ε1": -7.7, "ε2": 4.5}, "interband_ε2": {"0.5 eV": 80, "0.75 eV": 22, "1 eV": 9.3, "1.25 eV": 4.8, "1.5 eV": 3.2, "2 eV": 4.1, "3 eV": 5.8, "5 eV": 6.1}, "plasmonic_quality_−ε1/ε2_at_633_nm": 1.7, "colour_CIELAB": {"L*": 79, "a*": 7, "b*": 25, "C*": 26}, "sunlight_absorbed_by_an_opaque_piece_percent": 27, "daylight_through_a_10_nm_film_percent": 59, "width_of_hyperbolic_range_eV": 0.0, "absorption_of_a_small_sphere_in_water_um2_per_um3": {"400 to 700 nm": 38, "700 to 1350 nm": 2.3}, "mean_interband_ε2_from_800_to_2500_nm": 17}, "ground_state": {"method": "r²SCAN", "program": "dft", "energy_above_hull_meV_per_atom": 86, "magnetic_order": "none"}, "notes_on_the_results": {"notes": ["The free electrons' plasma energy is 6.55 eV (6.8 across c and 6.0 along c). The plasmon is given for light polarised across c, where the crystal conducts best. That polarisation's ε₁ first rises through zero at 2.72 eV, but with an ε₂ of 5.6 that is too damped to count as a plasmon. The lowest zero that is sharp, or has little loss, is the plasmon at 12.15 eV.", "Up to 8 eV, the mean ε₂ of the transitions between bands has a local peak of 9.3 at 4.0 eV. For light polarised across c, the ε₂ of the transitions between bands is already over 1 at 0.3 eV, the lowest energy that is looked at, so no onset is given. A clear window, in which it stays under 1 just above the plasmon, is looked for only where the plasmon lies under 5 eV.", "Between 0.5 and 5 eV, a small sphere of it in water absorbs with its most prominent peak at 2.32 eV, where its cross-section for each volume is 54 μm² per μm³ and ε is −3.3 + 4.4i. By 5 eV that cross-section has risen further, to 77. The sphere's plasmon needs ε₁ near −3.5 and a small ε₂.", "From 2.72 eV to 2.77 eV, ε₁ is negative for one polarisation and positive for another. But to count as hyperbolic it has to be larger in size than ε₂ in both, and no such range is 0.05 eV wide. Within that stretch it comes nearest at 2.75 eV, where ε is 0.12 + 5.7i across c and −0.16 + 5.2i along c."]}, "run_times": {"this_property": ["r²SCAN single point with independent-particle optics (7 atoms, 500 k-points, 115 bands, k·p interpolation between the k-points): 82 s on 4 vCPUs (AMD EPYC)."]}}